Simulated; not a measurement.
{"formula": "Sc5Zr5Bi6", "space_group": "Amm2", "property": "electric field gradients and quadrupole couplings", "method": {"name": "r²SCAN", "program": "dft", "known_error": "In our tests on 74 crystals, 83 quadrupole couplings of various elements lay typically 10% from the measured ones, and within 25% four times in five, though small ones can be far off."}, "notes": ["The gradients are for atoms at rest. Vzz is the tensor's principal value of largest size. A coupling is the size of eQVzz/h, for the isotope's tabulated quadrupole moment Q (Stone, IAEA, INDC(NDS)-0833, 2021, and for Bi arXiv:2503.19488). A site's number counts its element's sites in the structure's order. The gradients are calculated with harder PAW data than usual, which can change the gradients at elements other than Bi by about a tenth.", "Spin–orbit coupling is left out, which can move the gradients at and beside Bi. In our tests it moved some heavy elements' by next to nothing, and Bi's in Bi₂Se₃ by over half."], "caution": "Some of these results are doubtful; see the notes after them.", "structure": {"cell": {"a": 5.915, "b": 15.058, "c": 8.701}, "sites": [["Sc", "2a", 0, 0, 0], ["Sc", "4d", 0, 0.1279, 0.3873], ["Sc", "4e", 0.5, 0.1292, 0.1317], ["Zr", "2b", 0.5, 0, 0.5224], ["Zr", "8f", 0.2505, 0.166, 0.7575], ["Bi", "2a", 0, 0, 0.6405], ["Bi", "2b", 0.5, 0, 0.8822], ["Bi", "4d", 0, 0.19, 0.0685], ["Bi", "4e", 0.5, 0.1915, 0.4485]], "relaxed_in": "r²SCAN", "starting_structure": "a calculated one from the Alexandria database"}, "values": {"sites": {"Sc1": {"Vzz_1e21_V_per_m2": -2.19, "asymmetry": 0.16, "isotope": "45Sc", "quadrupole_coupling_size_MHz": 11.6, "highest_NQR_line_MHz": 2.48}, "Sc2": {"Vzz_1e21_V_per_m2": -1.93, "asymmetry": 0.03, "isotope": "45Sc", "quadrupole_coupling_size_MHz": 10.3, "highest_NQR_line_MHz": 2.2}, "Sc3": {"Vzz_1e21_V_per_m2": -2.14, "asymmetry": 0.22, "isotope": "45Sc", "quadrupole_coupling_size_MHz": 11.4, "highest_NQR_line_MHz": 2.43}, "Zr1": {"Vzz_1e21_V_per_m2": -4.88, "asymmetry": 0.03, "isotope": "91Zr", "quadrupole_coupling_size_MHz": 20.8, "highest_NQR_line_MHz": 6.23}, "Zr2": {"Vzz_1e21_V_per_m2": -1.47, "asymmetry": 0.76, "isotope": "91Zr", "quadrupole_coupling_size_MHz": 6.26, "highest_NQR_line_MHz": 1.73}, "Bi1": {"Vzz_1e21_V_per_m2": 12.7, "asymmetry": 0.63, "Vzz_axis": "along a", "isotope": "209Bi", "quadrupole_coupling_size_MHz": 130, "highest_NQR_line_MHz": 21.0}, "Bi2": {"Vzz_1e21_V_per_m2": 10.1, "asymmetry": 0.73, "Vzz_axis": "along a", "isotope": "209Bi", "quadrupole_coupling_size_MHz": 104, "highest_NQR_line_MHz": 16.5}, "Bi3": {"Vzz_1e21_V_per_m2": 12.9, "asymmetry": 0.77, "Vzz_axis": "along a", "isotope": "209Bi", "quadrupole_coupling_size_MHz": 132, "highest_NQR_line_MHz": 20.9}, "Bi4": {"Vzz_1e21_V_per_m2": 14.9, "asymmetry": 0.82, "Vzz_axis": "along a", "isotope": "209Bi", "quadrupole_coupling_size_MHz": 152, "highest_NQR_line_MHz": 23.9}}}, "ground_state": {"method": "r²SCAN", "program": "dft", "energy_above_hull_meV_per_atom": 35, "magnetic_order": "none"}, "notes_on_the_results": {"notes": ["By Löwdin's projections, Bi1's p orbital along the axis of Vzz holds 1.23 electrons, and the two across it 1.28 each on average; Bi3's p orbital along the axis of Vzz holds 1.27 electrons, and the two across it 1.30 each on average; Bi4's p orbital along the axis of Vzz holds 1.25 electrons, and the two across it 1.28 each on average. These counts move charge from anions to cations, so they compare only between sites with like neighbours, and to about 0.03 electron. In our tests an imbalance of under 0.2 electron followed the gradient poorly.", "At Sc1, Sc2, Sc3, Zr1 and Zr2, a coarser mesh of k-points may change the gradient by up to a quarter, or by 0.04 × 10²¹ V/m² where it is small.", "Where the asymmetry is near 1, Vzz's sign and axis say little."]}, "run_times": {"this_property": ["r²SCAN single point with electric field gradients, 2 runs (16 atoms, 800 eV cutoff): 74 s (252 k-points) and 1.8 min (480 k-points) on 16 vCPUs (AMD EPYC).", "r²SCAN single point (16 atoms, 252 k-points): 46 s on 16 vCPUs (Intel Xeon).", "Together these used 61 vCPU-minutes."]}}